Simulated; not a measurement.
{"formula": "Rh5IrAl6", "space_group": "Cmmm", "property": "orbital make-up of the electronic states", "method": {"name": "r²SCAN, with Löwdin's projections of the states", "program": "our DFT code", "known_error": "In our tests on 61 crystals, our DFT code and VASP agreed within 0.05 eV on a centre and 1 point on a share nine times in ten, but another choice of orbitals often changes a share by 10 to 60% of itself, and typically moves a centre by 0.1 eV, or by 0.3 for an early metal's d and 0.7 for a metal's p."}, "notes": ["Our DFT code projects the states on free atoms' orbitals, made orthogonal by Löwdin's method, and our own script averages over energy, so counts and shares are approximate.", "A shell's centre is the mean energy of the middle 80% of its filled states, over all its element's atoms, and its marks are the means around their 10% and 90% points. Its count includes its share of the bonds, so a formally empty shell has one too.", "Energies are from the Fermi level, and states are counted down to −12 eV, or −17 for Al 3p. A shell may have gaps between its marks, so its centre is a mean and needn't be a level. Weight in a distant band can pull a mark far out, and the centre too.", "Densities of states are of both spins, and are converged to about 5%, except beside narrow peaks and in dips. Those at the Fermi level are averaged over about 0.1 eV, so beside a steep edge they take in its tail.", "The rest of the states lies in shells that aren't named, such as most elements' outer s, or in no orbital, as between the atoms. Most metals' empty p shells aren't projected on, so their neighbours' counts and shares take in part of that weight.", "These states are calculated without spin–orbit coupling, which would split Ir 5d."], "structure": {"cell": {"a": 4.218, "b": 12.652, "c": 5.955}, "sites": [["Rh", "2a", 0, 0, 0], ["Rh", "4i", 0, 0.3332, 0], ["Rh", "4j", 0, 0.3332, 0.5], ["Ir", "2d", 0, 0, 0.5], ["Al", "4l", 0, 0.5, 0.2491], ["Al", "8n", 0, 0.167, 0.2494]], "relaxed_in": "r²SCAN", "starting_structure": "a calculated one from the Alexandria database"}, "values": {"filled_shells": {"Rh 4d": {"electrons_per_atom": 8.5, "centre_eV": -3.64, "lower_mark_eV": -6.1, "upper_mark_eV": -2.0}, "Ir 5d": {"electrons_per_atom": 8.2, "centre_eV": -3.93, "lower_mark_eV": -6.5, "upper_mark_eV": -2.0}, "Al 3p": {"electrons_per_atom": 2.1, "centre_eV": -5.02, "lower_mark_eV": -8.5, "upper_mark_eV": -1.9}}, "states_at_the_fermi_level_per_eV_per_atom": 0.27, "mean_states_per_eV_per_atom_in_ranges_from_the_fermi_level": {"−1.5 to 0 eV": 0.18, "−0.3 to 0 eV": 0.18, "0 to 0.3 eV": 0.41, "0 to 1.5 eV": 0.42}, "shares_at_the_fermi_level_percent": {"Rh 4d": 59, "Al 3p": 25, "Ir 5d": 8, "the rest": 8}, "states_at_the_fermi_level_per_eV_per_atom_of_its_element": {"Rh 4d": 0.38, "Ir 5d": 0.26, "Al 3p": 0.14}}, "ground_state": {"method": "r²SCAN", "program": "our DFT code", "energy_above_hull_meV_per_atom": 2, "magnetic_order": "none"}, "notes_on_the_results": {"notes": ["Within 1.5 eV of the Fermi level the density of states, per eV and atom and averaged over about 0.1 eV, is highest (0.57) at +0.40 eV. It stays above half of that from +0.03 to +1.48 eV. Within 1.5 eV of the Fermi level it is lowest (0.12) at −0.45 eV."]}, "run_times": {"this_property": ["Our DFT code, r²SCAN single point with density of states (12 atoms, 486 k-points, 2,816-point k-mesh for the density of states): 38 s on 16 vCPUs (AMD EPYC)."]}}